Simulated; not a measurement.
{"formula": "BaAu2SiS4", "space_group": "I222", "property": "infrared spectrum", "method": {"name": "r²SCAN+rVV10, from the harmonic vibrations at Γ and the Born charges, with the response to a field in r²SCAN", "program": "dft", "known_error": "In our tests of r²SCAN on 200 measured infrared and Raman lines of 41 crystals, half of the frequencies were within 1.6% and nine in ten within 7%, soft ones worst, but no intensity was compared with a measurement."}, "notes": ["By symmetry, the optical modes are 4A, seen in Raman spectra alone; and 5B1 + 6B2 + 6B3, seen in both Raman and infrared spectra.", "Only a few kinds of bond are examined in naming a mode's motion, so it may also stretch others.", "The lines are at their harmonic, transverse frequencies. Stability away from Γ wasn't calculated. Intensities are areas, averaged over directions and for a mole of the formula as it's written. A relative one has the largest as 100, and is null where symmetry forbids the line. Brackets give the direction of the field that is absorbed. Only the main shares of the kinetic energy are given.", "The values leave out spin–orbit coupling.", "The remaining notes are on the crystal's structure and ground state.", "The gap in r²SCAN+rVV10 is typically 20 to 30% too narrow, by our tests."], "structure": {"cell": {"a": 6.27, "b": 7.654, "c": 7.998}, "sites": [["Ba", "2a", 0, 0, 0], ["Au", "4j", 0, 0.5, 0.1807], ["Si", "2c", 0, 0, 0.5], ["S", "8k", 0.1894, 0.1667, 0.6567]], "relaxed_in": "r²SCAN+rVV10", "starting_structure": "a calculated one, made by putting other elements into a structure from the Materials Project or the Crystallography Open Database and relaxing it with the learned potential PET-OMat"}, "values": {"infrared_active_lines": 17, "strongest_line_cm-1": 478, "its_intensity_km_per_mol": 712, "total_intensity_km_per_mol": 2099, "highest_polar_longitudinal_frequency_cm-1": 520, "lines": [{"frequency_cm-1": 38, "symmetry": "B3 (∥ a)", "relative_intensity": 3, "raman_active": true, "kinetic_energy": "Ba 49%, Au 36%"}, {"frequency_cm-1": 41, "symmetry": "B2 (∥ b)", "relative_intensity": 4, "raman_active": true, "kinetic_energy": "Ba 64%, Au 25%"}, {"frequency_cm-1": 53, "symmetry": "B3 (∥ a)", "relative_intensity": 0, "raman_active": true, "kinetic_energy": "Au 76%, Ba 23%"}, {"frequency_cm-1": 70, "symmetry": "B1 (∥ c)", "relative_intensity": 2, "raman_active": true, "kinetic_energy": "Ba 54%, Au 38%"}, {"frequency_cm-1": 76, "symmetry": "B2 (∥ b)", "relative_intensity": 1, "raman_active": true, "kinetic_energy": "Au 88%"}, {"frequency_cm-1": 91, "symmetry": "A", "relative_intensity": null, "raman_active": true, "kinetic_energy": "Au 100%"}, {"frequency_cm-1": 113, "symmetry": "B2 (∥ b)", "relative_intensity": 13, "raman_active": true, "kinetic_energy": "S 53%, Si 24%"}, {"frequency_cm-1": 142, "symmetry": "B1 (∥ c)", "relative_intensity": 16, "raman_active": true, "kinetic_energy": "S 54%, Ba 25%, Si 16%"}, {"frequency_cm-1": 152, "symmetry": "B3 (∥ a)", "relative_intensity": 8, "raman_active": true, "kinetic_energy": "S 87%"}, {"frequency_cm-1": 169, "symmetry": "B2 (∥ b)", "relative_intensity": 1, "raman_active": true, "kinetic_energy": "S 88%"}, {"frequency_cm-1": 201, "symmetry": "A", "relative_intensity": null, "raman_active": true, "kinetic_energy": "S 100%"}, {"frequency_cm-1": 210, "symmetry": "B3 (∥ a)", "relative_intensity": 0, "raman_active": true, "kinetic_energy": "S 55%, Si 31%"}, {"frequency_cm-1": 243, "symmetry": "B1 (∥ c)", "relative_intensity": 15, "raman_active": true, "kinetic_energy": "S 85%"}, {"frequency_cm-1": 309, "symmetry": "B1 (∥ c)", "relative_intensity": 3, "raman_active": true, "kinetic_energy": "S 98%"}, {"frequency_cm-1": 317, "symmetry": "A", "relative_intensity": null, "raman_active": true, "kinetic_energy": "S 100%"}, {"frequency_cm-1": 322, "symmetry": "B3 (∥ a)", "relative_intensity": 18, "raman_active": true, "kinetic_energy": "S 84%"}, {"frequency_cm-1": 340, "symmetry": "B2 (∥ b)", "relative_intensity": 6, "raman_active": true, "kinetic_energy": "S 84%"}, {"frequency_cm-1": 375, "symmetry": "A", "relative_intensity": null, "raman_active": true, "kinetic_energy": "S 100%"}, {"frequency_cm-1": 478, "symmetry": "B3 (∥ a)", "relative_intensity": 100, "raman_active": true, "kinetic_energy": "Si 60%, S 40%", "motion": "stretches Si–S"}, {"frequency_cm-1": 497, "symmetry": "B1 (∥ c)", "relative_intensity": 64, "raman_active": true, "kinetic_energy": "Si 63%, S 37%", "motion": "stretches Si–S"}, {"frequency_cm-1": 507, "symmetry": "B2 (∥ b)", "relative_intensity": 40, "raman_active": true, "kinetic_energy": "Si 65%, S 35%", "motion": "stretches Si–S"}]}, "ground_state": {"method": "r²SCAN+rVV10", "program": "dft", "energy_above_hull_meV_per_atom": 29, "magnetic_order": "none"}, "notes_on_the_results": {"notes": ["The Born charges, as means over directions and each element's atoms, are 2.93 for Ba, 0.44 for Au, 2.74 for Si and −1.64 for S. A line's dipole needn't follow from the mean Born charges, since their principal values run from 2.29 to 3.46 for Ba, from 0.02 to 0.76 for Au, from 1.76 to 3.53 for Si and from −2.24 to −1.16 for S."]}, "run_times": {"this_property": ["r²SCAN+rVV10 finite-difference Γ-point phonons with their ground state (8 atoms, 96 k-points): 76 s on 16 vCPUs (Intel Xeon).", "r²SCAN DFPT permittivity and Born charges with their ground state (8 atoms, 96 k-points, further k-points of its own for the field's response): 19 s on 16 vCPUs (AMD EPYC).", "Together these used 25 vCPU-minutes."]}}